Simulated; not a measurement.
{"title": "Be dissolved in W", "series": ["Be in elemental metals, on the host's site", "Guests in W, on the host's site"], "method": "Plane-wave PAW DFT in our DFT code, in a neutral periodic cell of the ideal crystal, of fixed size, at 0 K, with no zero-point energy or spin–orbit coupling. The learned potential PET-OMat-S 1.0 proposed starting structures, and gives none of the values. r²SCAN relaxed them with quicker settings: a 2×2×2 k-mesh, a smearing of 0.2 eV, coarser grids, larger cores for a host's late metals, and plane waves that fade out around 390 eV. r²SCAN's energies are single points at those structures, on a 5×5×5 mesh (interpolated from a coarser one) with that cutoff at 390 eV and a search for lower electronic and magnetic states, and are extrapolated from a smearing of 0.1 eV to none. PBEsol, RPBE and optB86b-vdW gave single points on the coarse mesh, with spin only where r²SCAN has moments and with those structures stretched to each one's own lattice, and take r²SCAN's correction for the mesh.", "definitions": "A solution energy is that of putting one guest atom in the crystal, and is positive where that costs energy. The guest comes from hexagonal close-packed Be. A removed host atom joins the host. A relaxation volume is by how much the defect would swell a free crystal, from the cell's pressure. The strain energy is roughly what that swelling would take off the solution energy, and hasn't been taken off. A route's highest saddle includes the making of any vacancy, and so is its activation energy in equilibrium, along its easiest direction. Routes and sites that aren't listed aren't compared, and may be lower.", "known_errors": "These solution energies haven't been checked against measurements. In metals, solutes' activation energies by vacancies were on average 6% off the measured ones, and their differences 74%. That misses our mark for the differences. In tests, a final mesh 1.6 times as dense moved 9 solution energies by 0.03 eV on average (0.9% of their size, and 0.06 eV at most). Cells of twice the size moved 15 solution energies by 0.05 eV on average (1.4% of their size, and 0.19 eV at most). VASP in our DFT code's place moved 9 solution energies by 0.01 eV on average (0.3% of their size, and 0.03 eV at most).", "host": {"name": "W", "structure": "body-centred cubic", "space_group": "Im-3m (229)", "r²SCAN lattice constants, Å": [3.169, 3.169, 3.169], "r²SCAN bulk modulus, GPa": 319, "supercell": "108 sites, at least 13.44 Å from their images"}, "sites": {"on the W site": {"solution energy, eV": {"r²SCAN": 1.13, "PBEsol": 1.06, "RPBE": 1.01, "optB86b-vdW": 1.06}, "agreement": "r²SCAN, PBEsol, RPBE and optB86b-vdW put it from 1.01 to 1.13 eV, a spread of 11% of r²SCAN's value.", "in r²SCAN": {"guest's nearest atoms' distances, Å": {"W": [2.74, 2.74, 2.74, 2.74, 2.74, 2.74, 2.74, 2.74, 3.12, 3.12, 3.12, 3.12, 3.12, 3.13]}, "guest's Bader charge, e": 1.03, "guest's Bader volume, Å³": 5.1, "guest's moment, μB": 0.0, "relaxation volume, Å³": -4.4, "those distances in the perfect crystal, Å": {"W": [2.74, 2.74, 2.74, 2.74, 2.74, 2.74, 2.74, 2.74, 3.17, 3.17, 3.17, 3.17, 3.17, 3.17]}, "guest's distance from the site, Å": 0.0, "largest move of a host atom, Å": 0.05, "strain energy of the fixed cell, eV": 0.01, "atoms around the guest (x y z from it, Å)": "W 1.58 -1.58 1.58; W 1.58 -1.58 -1.58; W -1.58 -1.58 1.58; W -1.58 -1.58 -1.58; W 1.58 1.59 -1.58; W 1.58 1.59 1.58; W -1.58 1.59 1.58; W -1.58 1.59 -1.58; W 0.00 -3.12 0.00; W 3.12 0.00 0.00; W -3.12 0.00 0.00; W 0.00 0.00 3.12; W 0.00 0.00 -3.12; W 0.00 3.13 0.00"}}}, "compared": {"each route's highest saddle over the guest on its lowest site, eV": {"by vacancies": {"r²SCAN": 5.41, "PBEsol": 5.14, "RPBE": 4.87, "optB86b-vdW": 4.97}}}, "run_times": ["r²SCAN relaxation of the perfect supercell, in our DFT code (108 atoms): 88 s on 16 vCPUs (AMD EPYC).", "r²SCAN single points at the full cutoff, on the fine mesh with a search for lower electronic states, and on the coarse mesh, in our DFT code (108 atoms): 677 s on 16 vCPUs (AMD EPYC).", "single points in PBEsol, RPBE, optB86b-vdW, in our DFT code (108 atoms): 211 s on 8 vCPUs (AMD EPYC).", "relaxations of a reference crystal or molecule in each functional, in our DFT code, 4 runs (1 to 2 atoms): 4 to 12 s each on 8 vCPUs (AMD EPYC).", "a search for single sites' forms with the learned potential PET-OMat-S 1.0, which only proposes structures (108 atoms): 51 s on 4 vCPUs (AMD EPYC).", "r²SCAN relaxations of one site, in our DFT code (108 atoms): 166 s on 8 vCPUs (AMD EPYC 9755).", "r²SCAN single points at the full cutoff, on the fine mesh with a search for lower electronic states, and on the coarse mesh, in our DFT code (108 atoms): 49 s on one H100.", "single points in PBEsol, RPBE, optB86b-vdW, in our DFT code (108 atoms): 12 s on one H100."]}